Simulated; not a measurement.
{"formula": "MgCo2Sn2", "space_group": "Pmmn", "property": "Mössbauer parameters", "of": {"nucleus": "119Sn"}, "method": {"name": "r²SCAN", "program": "dft", "known_error": "In our tests its isomer shifts missed 27 measured ones by 0.12 mm/s on average, and its splittings were typically a quarter off, and too large for tin(II)."}, "notes": ["The parameters are for atoms at rest. Velocities are for the γ ray of 23.87 keV. The splitting has the sign of eQVzz, for the excited level's tabulated quadrupole moment Q of −132 mb (Stone, IAEA, INDC(NDS)-0833, 2021). A site's number counts its element's sites in the structure's order.", "The hyperfine field rests on the calculated magnetic order, leaves out its orbital and dipolar parts, and isn't given as a value. At Sb in Pd₂MnSb it was 15% too large (Phys. Rev. C 13, OSTI 7362589).", "The isomer shift is against CaSnO₃ or SnO₂, from the density at the nucleus by a straight line that is fitted to the measured shifts of 27 sites. How well it ranks similar crystals hasn't been tested.", "Spin–orbit coupling is left out, which can move the gradients at and beside Sn. In our tests it moved some heavy elements' by next to nothing, and Bi's in Bi₂Se₃ by over half.", "The gradients are those of the magnetic state, whose order, uneven filling of the orbitals or slight distortion can give a site a gradient or an asymmetry that the structure's symmetry forbids.", "The remaining notes are on the crystal's structure and ground state.", "r²SCAN puts the magnetic metals Cr, Fe and Co too low in energy beside many of their compounds, so one that has been made can seem unstable, most of all where that element is among its competing phases. r²SCAN puts grey tin, the reference for Sn, about 0.1 eV per atom too far below white tin, the metal (against the real difference in Mehl et al., arXiv:2010.07168). So a metal's formation energy can be about 0.1 eV too high for each Sn atom, as our fit to measured intermetallics also finds, with a wide scatter. That changes its energy above the hull only where elemental Sn is a competing phase.", "r²SCAN can give a metal moments that are too large, or that the real one lacks, and can choose the wrong order."], "caution": "The crystal's structure or ground state is in some doubt; see the notes after the results.", "values": {"sites": {"Sn1": {"isomer_shift_mm_per_s": 1.75, "quadrupole_splitting_mm_per_s": 0.7, "Vzz_1e21_V_per_m2": -8.34, "asymmetry": 0.2, "Vzz_axis": "along c", "contact_hyperfine_field_T": null}, "Sn2": {"isomer_shift_mm_per_s": 1.54, "quadrupole_splitting_mm_per_s": 1.1, "Vzz_1e21_V_per_m2": -13.1, "asymmetry": 0.25, "Vzz_axis": "along a", "contact_hyperfine_field_T": null}}, "mean_isomer_shift_mm_per_s": 1.65}, "structure": {"origin_choice": 2, "cell": {"a": 4.247, "b": 4.381, "c": 9.273}, "sites": [["Mg", "2a", 0.25, 0.25, 0.1713], ["Co", "2b", 0.25, 0.75, 0.0115], ["Co", "2b", 0.25, 0.75, 0.3357], ["Sn", "2a", 0.25, 0.25, 0.4895], ["Sn", "2a", 0.25, 0.25, 0.835]], "relaxed_in": "r²SCAN", "starting_structure": "a calculated one from the Alexandria database"}, "ground_state": {"method": "r²SCAN", "program": "dft", "energy_above_hull_meV_per_atom": 111, "magnetic_order": "antiferromagnetic"}, "notes_on_the_results": {"notes": ["At Sn1 the calculation gives a contact hyperfine field of zero.", "At Sn2 the calculation gives a contact hyperfine field of zero.", "By Löwdin's projections, Sn1's valence shell holds 1.44 s and 2.83 p electrons, of which the p orbital along the axis of Vzz holds 1.09 electrons, and the two across it 0.87 each on average; Sn2's valence shell holds 1.52 s and 3.39 p electrons, of which the p orbital along the axis of Vzz holds 1.22 electrons, and the two across it 1.09 each on average. These counts move charge from anions to cations, so they compare only between sites with like neighbours, and to about 0.03 electron. In our tests such counts followed large changes of a gradient, but not always those of about 10%. In a few test crystals an s electron was worth about +3.6 mm/s of shift, and a p electron −0.4.", "The remaining notes are on the crystal's structure and ground state.", "In its magnetic order, a distortion strains the crystal by up to 0.8%, which is averaged out in the structure that is given."]}, "run_times": {"this_property": ["r²SCAN single point with electric field gradients, 2 runs (20 atoms, spin-polarised): 3.5 min (256 k-points) and 5.6 min (560 k-points) on 16 vCPUs (AMD EPYC).", "r²SCAN single point (20 atoms, 256 k-points, spin-polarised): 3.5 min on 16 vCPUs (AMD EPYC).", "Together these used 3.4 vCPU-hours."]}}